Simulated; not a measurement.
{"formula": "CdSiTeO6", "space_group": "P-31c", "property": "band gap", "method": {"name": "HSE06, without phonons or spin–orbit coupling, but for the values that name the coupling", "program": "dft", "known_error": "In our tests on crystals other than halides to which it gave 4 to 6 eV, HSE06 missed 14 measured band gaps by 0.4 eV on average, nearly always too narrow, and 28 edges of absorption by as much, either way."}, "notes": ["The change that spin–orbit coupling makes to the gap is from HSE06 made self-consistent with it."], "structure": {"cell": {"a": 4.927, "c": 9.746}, "sites": [["Cd", "2b", 0, 0, 0], ["Si", "2c", "1/3", "2/3", 0.25], ["Te", "2d", "2/3", "1/3", 0.25], ["O", "12i", 0.0196, 0.3837, 0.145]], "relaxed_in": "r²SCAN", "starting_structure": "a calculated one from the Alexandria database"}, "values": {"band_gap_eV": 4.38, "gap_type": "indirect", "valence_top_at": "M", "conduction_bottom_at": "Γ", "least_direct_gap_eV": 4.52, "least_direct_gap_at": "Γ", "band_gap_with_spin_orbit_eV": 4.38, "least_direct_gap_with_spin_orbit_eV": 4.52}, "ground_state": {"method": "r²SCAN", "program": "dft", "energy_above_hull_meV_per_atom": 19, "band_gap_eV": 3.28, "band_gap_with_spin_orbit_eV": 3.28, "magnetic_order": "none"}, "run_times": {"this_property": ["HSE06 single point with band energies (18 atoms, 32 k-points, bands at 2 k-points): 11 s on 16 vCPUs (AMD EPYC).", "HSE06 single point (18 atoms, 32 k-points): 7 s on 16 vCPUs (AMD EPYC).", "HSE06+SOC single point (18 atoms, 32 k-points): 40 s on 16 vCPUs (AMD EPYC).", "Together these used 15 vCPU-minutes."]}}